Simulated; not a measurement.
{"formula": "UMn5P3", "space_group": "Pnma", "property": "Bader charges", "method": {"name": "r²SCAN, with Bader's analysis of the density", "program": "our DFT code", "known_error": "In our tests on over 100 crystals, our DFT code's and VASP's mean charges of an element differed by 0.01 e in the median, and by about 0.3 e at most, in perchlorates, where our DFT code's match a calculation with all the electrons."}, "notes": ["Sites are numbered by element in the order of the structure's list, and are given only where an element's atoms differ by 0.05 e or more.", "A range is over the atoms of one site, which the magnetic order or its distortion makes unlike.", "A Bader charge is not an oxidation state: in a salt it's usually smaller, and in an alloy it also counts how the atoms share the space.", "Our own script averages the atoms' charges, and gives any maximum of the density on a bond between two like atoms of a non-metal or metalloid to those atoms.", "Electrons between the atoms, as in an electride, count as an atom's unless the density has a maximum there.", "The values leave out spin–orbit coupling.", "The remaining notes are on the crystal's structure and ground state.", "A partly filled 5f shell has several states in r²SCAN, and a calculation can end in one that is up to 0.1 eV per atom above the lowest, with another gap and another ranking of the magnetic orders. In our tests, r²SCAN's volumes for metals with moments on uranium ran from 4% too small to 7% too large.", "DFT can miss strong correlation in the 5f bands of uranium, so the real states at the Fermi level may be quite different.", "r²SCAN can give a metal moments that are too large, or that the real one lacks, and can choose the wrong order.", "r²SCAN's large moments on Mn made several metals' volumes over 5% too large in our tests."], "caution": "The crystal's structure or ground state is in some doubt; see the notes after the results.", "structure": {"cell": {"a": 12.541, "b": 3.645, "c": 11.047}, "sites": [["U", "4c", 0.2101, 0.25, 0.0851], ["Mn", "4c", 0.1803, 0.25, 0.7862], ["Mn", "4c", 0.1921, 0.25, 0.3834], ["Mn", "4c", 0.4368, 0.25, 0.9641], ["Mn", "4c", 0.4829, 0.25, 0.2078], ["Mn", "4c", 0.4884, 0.25, 0.5916], ["P", "4c", 0.1165, 0.25, 0.5841], ["P", "4c", 0.3712, 0.25, 0.7644], ["P", "4c", 0.382, 0.25, 0.4073]], "relaxed_in": "r²SCAN", "starting_structure": "a calculated one from the Materials Project"}, "values": {"mean_charges_e": {"U": 1.46, "Mn": 0.54, "P": -1.38}, "charges_of_unlike_sites_e": {"Mn1": 0.52, "Mn2": {"from": 0.4, "to": 0.48}, "Mn3": 0.41, "Mn4": 0.8, "Mn5": 0.51, "P1": -1.33, "P2": -1.37, "P3": -1.44}, "mean_basin_volumes_Å3": {"U": 19.2, "Mn": 11.1, "P": 17.1}}, "ground_state": {"method": "r²SCAN", "program": "our DFT code", "energy_above_hull_meV_per_atom": 0, "magnetic_order": "antiferromagnetic"}, "notes_on_the_results": {"notes": ["The remaining notes are on the crystal's structure and ground state.", "The ground state's moments on uranium are the spins alone, without the orbital moments that spin–orbit coupling brings. The real moments on uranium, and their order, may be quite different, and in many such metals they vanish.", "In its magnetic order, a distortion shifts atoms by up to 0.07 Å, which is averaged out in the structure that is given."]}, "run_times": {"this_property": ["Our DFT code, r²SCAN single point with Bader charges (72 atoms, 108 k-points, spin-polarised): 2.9 h on 16 vCPUs (Intel Xeon)."]}}